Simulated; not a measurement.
{"formula": "CsFeGaF6", "space_group": "Imma", "property": "magnetic ground state among collinear orders", "method": {"name": "r²SCAN+U (U = 2.5 eV on Fe)", "program": "dft", "known_error": "On oxides and halides with a U in our tests, it told rightly whether a magnet has a net moment or is an antiferromagnet in 158 of 184, missed measured ordered moments by 0.3 μB on average, and gave an order to 10 of 11 that really have none. Its competing phases and elements may have used any of our builds. Put on one zero, their energies agreed within 0.13 meV per atom in nine of ten, but about one magnetic run in fifty ended in another state."}, "notes": ["The moments are spins alone, and a site's is that within a sphere whose radius is about 0.4 of its atom's shortest bond.", "In our tests on five chlorides and bromides, the gap in r²SCAN with a U was up to 1.5 eV too narrow. We have tested no fluoride, whose gap may be several eV too narrow."], "caution": "Some of these results are doubtful; see the notes after them.", "structure": {"cell": {"a": 7.271, "b": 7.426, "c": 10.393}, "sites": [["Cs", "4e", 0, 0.25, 0.631], ["Fe", "4c", 0.25, 0.25, 0.25], ["Ga", "4a", 0, 0, 0], ["F", "4e", 0, 0.25, 0.3305], ["F", "4e", 0, 0.25, 0.9514], ["F", "16j", 0.1833, 0.0374, 0.1237]], "relaxed_in": "r²SCAN+U (U = 2.5 eV on Fe)", "starting_structure": "a guess, made by putting other elements into another crystal's structure, and relaxing or resizing it with learned potentials"}, "values": {"magnetic_order": "antiferromagnetic", "kind_of_order_is_decided_in_this_method": true, "net_moment_μB_per_formula_unit": 0.0, "site_moments_μB": {"Fe": [3.45, -3.45]}, "list_of_orders": [{"order": "the ground state's order (spins opposed in all of the Fe–Fe pairs at 3.64 Å, all at 6.39 Å and none at 7.43 Å)", "energy_meV_per_magnetic_atom": -12.1}, {"order": "spins opposed in all of the Fe–Fe pairs at 3.64 Å, half at 6.39 Å and all at 7.43 Å", "energy_meV_per_magnetic_atom": -12.0}, {"order": "spins opposed in all of the Fe–Fe pairs at 3.64 Å, none at 6.39 Å and none at 7.43 Å", "energy_meV_per_magnetic_atom": -11.9}, {"order": "spins opposed in half of the Fe–Fe pairs at 3.64 Å, half at 6.39 Å and all at 7.43 Å", "energy_meV_per_magnetic_atom": -6.1}, {"order": "parallel spins", "energy_meV_per_magnetic_atom": 0}]}, "ground_state": {"method": "r²SCAN+U", "program": "dft", "energy_above_hull_meV_per_atom": 0}, "notes_on_the_results": {"notes": ["By their coarse meshes of k-points, the list's energies can be several meV off.", "Spins are opposed in all of the Fe–Fe pairs at 3.64 Å. The spins form alternating (101) layers, 3.0 Å apart.", "This is the lowest state found from nine collinear starts. The list's distances and energies, per Fe, are from rougher runs with fewer k-points, on the structure relaxed from parallel spins. With the full k-points, and relaxed only where that promised a gain, this state lies 12.1 meV per Fe below parallel spins. Relaxing this order promised next to no gain, so its structure is the one to which the parallel start relaxed. The list leaves out further states, from −6.1 up.", "The electrons with a U may settle in several states, and this is the lowest that a search found in this cell."]}}